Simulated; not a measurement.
{"formula": "Mn2(CO3)3", "space_group": "P1", "property": "band gap", "method": {"name": "HSE06, without phonons or spin–orbit coupling", "program": "dft", "known_error": "In our tests on 44 magnetic insulators of 3d metals, HSE06 missed the measured gap, mostly an edge of absorption, by 0.7 eV on average, and was usually too wide."}, "notes": ["Whether the gap is direct is judged in the zone of the magnetic cell, which is twice as large as the crystal's primitive cell and folds its bands.", "The remaining notes are on the crystal's structure and ground state.", "r²SCAN+U can choose the wrong magnetic order, or give one to a crystal that really has none."], "caution": "The crystal's structure or ground state is in some doubt; see the notes after the results.", "values": {"band_gap_eV": 2.38, "gap_type": "indirect", "least_direct_gap_eV": 2.41, "sizes_of_the_largest_moments_within_atomic_spheres_μB": {"Mn": 3.4}}, "structure": {"cell": {"a": 7.558, "b": 7.527, "c": 7.578, "alpha": 105.7, "beta": 107.65, "gamma": 106.72}, "sites": [["Mn", "1a", 0, 0, 0], ["Mn", "1a", 0.0531, 0.5209, 0.3805], ["Mn", "1a", 0.3933, 0.0662, 0.5427], ["Mn", "1a", 0.5145, 0.3849, 0.0631], ["C", "1a", 0.1368, 0.9335, 0.7486], ["C", "1a", 0.3191, 0.4298, 0.6804], ["C", "1a", 0.4176, 0.6775, 0.3222], ["C", "1a", 0.6785, 0.3168, 0.4277], ["C", "1a", 0.7568, 0.1692, 0.9542], ["C", "1a", 0.9371, 0.7698, 0.1555], ["O", "1a", 0.0013, 0.7947, 0.7526], ["O", "1a", 0.1225, 0.8925, 0.2062], ["O", "1a", 0.1982, 0.8982, 0.6067], ["O", "1a", 0.208, 0.1126, 0.8945], ["O", "1a", 0.261, 0.5564, 0.625], ["O", "1a", 0.2364, 0.5419, 0.2565], ["O", "1a", 0.268, 0.2542, 0.5482], ["O", "1a", 0.4265, 0.4887, 0.8673], ["O", "1a", 0.4795, 0.857, 0.4443], ["O", "1a", 0.5379, 0.2632, 0.2527], ["O", "1a", 0.5423, 0.6273, 0.2605], ["O", "1a", 0.5989, 0.2089, 0.8923], ["O", "1a", 0.6313, 0.2556, 0.5551], ["O", "1a", 0.8027, 0.808, 0.0395], ["O", "1a", 0.7905, 0.0512, 0.8245], ["O", "1a", 0.8633, 0.4275, 0.4855], ["O", "1a", 0.8789, 0.2361, 0.1385], ["O", "1a", 0.8858, 0.6219, 0.2053]], "relaxed_in": "r²SCAN+U (U = 1.7 eV on Mn)", "starting_structure": "a calculated one from the Materials Project"}, "ground_state": {"method": "r²SCAN+U", "program": "dft", "energy_above_hull_meV_per_atom": 70, "band_gap_eV": 0.9, "magnetic_order": "antiferromagnetic"}, "notes_on_the_results": {"notes": ["The remaining notes are on the crystal's structure and ground state.", "The crystal's relaxation moved far from the starting structure."]}, "run_times": {"this_property": ["HSE06 single point with band energies (56 atoms, 12 k-points, bands at 8 k-points, spin-polarised): 3.5 min on 32 vCPUs (AMD EPYC)."]}}